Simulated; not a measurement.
{"formula": "BaGaGe", "space_group": "P-6m2", "property": "plasma frequency and Fermi velocity", "method": {"name": "r²SCAN", "program": "The DFT code and BoltzTraP2 26.3.1", "known_error": "In our tests on 28 metals, its plasma frequencies missed the measured ones by 13% in the median and were mostly too high, most of all in the magnets Fe and FeSn, at 1.7 and 2.6 times the measured."}, "notes": ["BoltzTraP2 interpolated the bands from 480 irreducible k-points. The sums over the Fermi surface are at 300 K, without spin–orbit coupling. The plasma frequency is Drude's, unscreened. All electrons are taken to have one mean free path λ, which isn't calculated. Correlations that make electrons heavier are left out."], "caution": "The crystal's structure or ground state is in some doubt; see the notes after the results.", "structure": {"cell": {"a": 4.322, "c": 5.136}, "sites": [["Ba", "1a", 0, 0, 0], ["Ga", "1d", "1/3", "2/3", 0.5], ["Ge", "1f", "2/3", "1/3", 0.5]], "relaxed_in": "r²SCAN", "starting_structure": "a calculated one from the Materials Project"}, "values": {"plasma_frequency_eV": 3.84, "rms_fermi_velocity_1e5_m_per_s": 6.13, "resistivity_times_mean_free_path_1e-16_ohm_m2": 21.2, "lowest_plasma_frequency_eV": 2.32, "highest_plasma_frequency_eV": 4.41, "resistivity_times_mean_free_path_along_best_axis_1e-16_ohm_m2": 16.5, "resistivity_times_mean_free_path_along_worst_axis_1e-16_ohm_m2": 49.8}, "ground_state": {"method": "r²SCAN", "program": "dft", "energy_above_hull_meV_per_atom": 9, "magnetic_order": "none"}, "notes_on_the_results": {"notes": ["The plasma frequency is 4.41 eV in the ab plane and 2.32 along c, with a root mean square of 3.84. On their own k-mesh, these sums have 0.42 states per eV and atom at the Fermi level.", "The resistivity times λ is 16.5 × 10⁻¹⁶ Ω m² in the ab plane and 49.8 along c, with a harmonic mean of 21.2.", "The remaining notes are on the crystal's structure and ground state.", "The crystal lies 9 meV per atom above another structure of this formula, one from the Materials Project in space group P6_3/mmc."]}, "run_times": {"this_property": ["r²SCAN single point with band energies, 5 runs (3 atoms, 648 k-points): from 6 s (bands at 80 k-points) to 16 s (bands at 320 k-points) on 4 vCPUs (AMD EPYC), summing to 64 s.", "BoltzTraP2, band interpolation and Boltzmann transport, 3 runs (3 atoms, 2 bands): from 6 s (80 irreducible k-points) to 7 s (480 irreducible k-points) on 4 vCPUs (AMD EPYC), summing to 20 s.", "Together these used 5.6 vCPU-minutes."]}}